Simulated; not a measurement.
{"material": "amorphous SiO₂/largely crystalline HfO₂ with an oxide layer of 75% Ba and 25% Lu", "family": "dipole layers between amorphous silica and largely crystalline hafnia", "design": {"dopant": "Ba", "codopant": "Lu", "share": 25}, "added_cations_1e14_per_cm2": {"Ba": 5.44, "Lu": 1.81}, "method": "Learned potentials made this structure. NEP89 quenched the two films, and PET-MAD relaxed them, and then, with every mass set to 25 u, melted the middle of the stack at 5000 K, held it at 3200 K for 4.5 ps, cooled it to 1400 K in 9 ps and then to 100 K, and relaxed it. r²SCAN at 500 eV (PAW, Γ point, dipole correction) then relaxed it for up to 12 steps, towards 0.12 eV/Å. Atoms tagged 0 stayed where the potentials put them, and those tagged 2 moved as one body. The undoped stacks' and crystalline oxides' values were calculated beforehand in the DFT code, with the same PAW files. A threshold shift is the vacuum step of a blank, which is the same stack with a layer of HfO₂, less this stack's.", "check_against_measurements": "This method missed its check: for six elements, differences between mean shifts were 0.32 V off, where 0.25 was allowed and predicting no change gives 0.44. That supports a large change's direction, and not its size. The other quantities are unchecked. No measured shift was compared for Ba. No measured shift was compared for Lu.", "limits": "There is no silicon channel, gate metal or fixed charge, and the layer was put at the interface by hand. The potentials have no explicit long-range electrostatics. PET-MAD's energies favour large dipoles more than r²SCAN's do, so it probably exaggerates differences between layers. The slab's free faces can set its gap. The melt's height is fixed by an assumed volume for each oxide, which the added thickness mostly repeats.", "note": "This is one small glass. Its step scatters from glass to glass by 0.6 to 1.2 V, depending on the layer, so only the mean of many is a prediction. A state's shares are as the DFT code divides it among the atoms, and another division would give other shares.", "zero_of_the_shifts": "The blank only adds HfO₂ to HfO₂, which should shift nothing, yet its vacuum step lies 0.26 ± 0.05 V from that of the stack with no layer, for an unknown cause. So the zero of these shifts is unsure by about that much, and those from the blank were mostly more negative than the measured ones.", "threshold_shift_of_all_cells_V": {"mean": -1.091, "standard_error": 0.083, "cells": 128, "mean_from_the_stack_with_no_layer": -0.827}, "r2SCAN": {"vacuum_step_hafnia_less_silica_eV": -0.292, "slab_gap_eV": 3.915, "highest_filled_state_shares": {"O": 0.95, "Si": 0.0, "Hf": 0.03, "Ba": 0.01, "Lu": 0.0}, "lowest_empty_state_shares": {"O": 0.67, "Si": 0.15, "Hf": 0.03, "Ba": 0.12, "Lu": 0.04}, "threshold_shift_V": -1.335, "largest_force_left_eV_per_angstrom": 0.1, "dopants": {"Ba": {"effective_coordination_number": 4.76, "oxygen_bond_angstrom": 2.641, "share_of_its_oxygens_on_Si": 0.54, "share_of_its_oxygens_on_Hf": 0.42}, "Lu": {"effective_coordination_number": 4.84, "oxygen_bond_angstrom": 2.157, "share_of_its_oxygens_on_Si": 0.33, "share_of_its_oxygens_on_Hf": 0.67}}, "Si_O_Si_bridges": 43, "oxygens_on_one_Si": 10, "O_O_bonds": 0}, "structure_from_the_learned_potentials": {"cell_angstrom": [10.5, 10.5, 30.0], "elements": "O O O Si O Si Si Si O O O O O O Si O Si Si O O O O O O Si O Si O O Si Si Si O Si O O O Si Si O O O O O O O O Si O O O Si O Si O O O O O O Si O Si O Si O Si O Si O Si O O O O O O O Hf O O O O O O Hf Hf Hf O Hf O Hf O O Hf O O O O O O O O O O Hf O O Hf O O O O Hf O Hf Hf O O O O Hf O Hf O O Hf O O O Hf Hf O O Hf Hf Hf Hf O Hf Hf O O Hf Ba O O Ba O Ba O O O O Ba Ba Lu Lu O Ba O", "tags": "10100011111111100111100011000101010111110011101110101110000000100111000011211211212212221111122212121121122211221111222221211221111121222221222111111111111111111", "positions_angstrom": [[5.062, 8.063, 11.518], [4.009, 0.845, 5.972], [9.238, 8.14, 17.496], [4.506, 9.771, 6.087], [3.148, 3.468, 6.44], [2.521, 4.906, 7.036], [3.334, 5.082, 10.008], [9.234, 2.944, 9.469], [4.516, 10.162, 13.026], [9.61, 1.65, 12.69], [6.59, 1.295, 12.396], [6.617, 8.21, 18.387], [0.33, 4.102, 12.897], [7.351, 9.365, 16.011], [3.07, 2.226, 11.523], [4.399, 2.02, 8.332], [7.486, 9.611, 6.279], [4.842, 1.205, 9.656], [4.154, 2.306, 12.768], [3.048, 3.658, 10.733], [8.754, 5.69, 13.245], [7.993, 0.663, 6.137], [10.472, 0.589, 6.522], [8.596, 8.468, 5.864], [3.983, 8.634, 12.618], [7.041, 6.409, 11.387], [9.773, 7.464, 6.42], [3.448, 8.718, 5.376], [9.188, 4.302, 8.55], [10.365, 5.542, 13.516], [3.411, 1.947, 7.035], [7.188, 5.491, 12.773], [0.634, 7.739, 5.531], [5.206, 1.15, 13.332], [2.069, 1.305, 7.693], [2.525, 8.544, 11.866], [0.734, 6.707, 12.717], [7.63, 8.191, 17.05], [0.162, 2.65, 12.081], [8.089, 2.778, 10.562], [2.666, 6.396, 6.328], [0.243, 10.16, 8.917], [8.674, 8.997, 10.088], [4.785, 5.533, 10.581], [1.668, 2.008, 12.249], [9.349, 5.873, 6.347], [5.672, 10.287, 9.703], [1.508, 7.354, 11.424], [0.483, 7.975, 10.409], [8.902, 1.745, 8.416], [3.483, 1.006, 10.552], [9.834, 4.478, 7.061], [2.312, 6.119, 10.727], [6.794, 2.64, 11.449], [0.048, 2.935, 10.436], [1.863, 9.152, 7.216], [10.144, 7.732, 7.997], [6.03, 9.548, 5.506], [9.42, 3.087, 6.256], [0.948, 4.583, 7.21], [9.185, 1.55, 6.815], [3.348, 5.159, 8.393], [5.691, 6.881, 10.609], [7.209, 9.273, 7.842], [2.166, 7.961, 6.102], [6.788, 3.938, 12.384], [10.025, 8.726, 9.316], [5.615, 2.44, 10.377], [1.078, 0.036, 7.578], [4.611, 9.432, 7.685], [5.838, 8.989, 8.639], [5.655, 7.423, 9.028], [0.649, 2.618, 18.939], [3.152, 0.897, 20.54], [1.659, 4.252, 24.572], [3.623, 0.708, 17.179], [0.865, 9.421, 19.155], [4.098, 0.743, 24.621], [10.18, 0.706, 19.04], [8.652, 2.11, 19.411], [1.694, 2.505, 22.615], [10.206, 0.853, 17.126], [1.658, 0.752, 24.568], [6.911, 7.746, 24.572], [0.64, 0.836, 20.963], [5.536, 4.246, 23.098], [0.288, 4.248, 23.096], [8.204, 5.995, 24.196], [5.749, 4.201, 21.048], [7.009, 2.528, 20.481], [6.362, 0.262, 18.552], [1.768, 5.922, 20.432], [5.702, 7.7, 20.87], [4.101, 4.245, 24.622], [5.536, 0.744, 23.099], [9.349, 0.748, 24.624], [3.249, 2.778, 18.865], [1.696, 9.496, 22.614], [5.809, 2.822, 18.844], [9.352, 4.247, 24.622], [0.691, 5.792, 18.42], [8.173, 4.237, 20.662], [9.667, 2.5, 22.806], [3.004, 4.294, 20.951], [7.512, 6.702, 16.386], [8.202, 9.495, 24.197], [9.672, 9.5, 22.808], [4.419, 2.495, 22.809], [6.784, 9.472, 20.176], [0.252, 5.73, 15.095], [6.946, 5.997, 22.613], [9.67, 5.997, 22.803], [0.466, 7.502, 20.958], [4.445, 4.245, 19.532], [2.973, 7.603, 20.504], [9.605, 4.045, 19.236], [8.201, 2.497, 24.199], [4.421, 9.494, 22.806], [6.947, 9.491, 22.615], [6.911, 4.249, 24.569], [1.66, 7.746, 24.566], [4.499, 0.97, 18.863], [1.697, 5.994, 22.61], [9.665, 8.032, 19.52], [8.813, 6.09, 19.141], [4.421, 5.994, 22.806], [0.285, 0.75, 23.099], [8.724, 9.897, 19.623], [5.989, 0.772, 20.984], [5.783, 5.759, 18.954], [2.286, 9.548, 20.554], [1.925, 2.542, 20.521], [9.352, 7.745, 24.618], [8.147, 7.85, 20.795], [0.288, 7.746, 23.094], [5.539, 7.744, 23.099], [2.952, 5.994, 24.194], [2.951, 2.496, 24.197], [4.101, 7.744, 24.622], [7.202, 6.075, 20.474], [2.952, 9.493, 24.196], [6.944, 2.495, 22.616], [6.908, 0.745, 24.569], [4.501, 7.483, 19.056], [7.758, 1.342, 16.639], [5.593, 1.368, 14.839], [4.17, 9.473, 19.418], [4.778, 9.428, 15.815], [0.454, 4.308, 20.899], [1.836, 2.276, 16.51], [3.338, 4.652, 15.926], [3.22, 5.74, 18.866], [3.777, 7.568, 17.192], [8.897, 4.043, 17.332], [6.026, 4.752, 16.332], [3.655, 5.206, 13.466], [2.341, 6.107, 16.926], [9.455, 5.985, 16.852], [3.867, 7.753, 13.928], [8.596, 9.91, 12.296], [6.137, 5.792, 13.92]]}, "structure_after_r2SCAN": {"cell_angstrom": [10.5, 10.5, 30.0], "elements": "O O O Si O Si Si Si O O O O O O Si O Si Si O O O O O O Si O Si O O Si Si Si O Si O O O Si Si O O O O O O O O Si O O O Si O Si O O O O O O Si O Si O Si O Si O Si O Si O O O O O O O Hf O O O O O O Hf Hf Hf O Hf O Hf O O Hf O O O O O O O O O O Hf O O Hf O O O O Hf O Hf Hf O O O O Hf O Hf O O Hf O O O Hf Hf O O Hf Hf Hf Hf O Hf Hf O O Hf Ba O O Ba O Ba O O O O Ba Ba Lu Lu O Ba O", "tags": "10100011111111100111100011000101010111110011101110101110000000100111000011211211212212221111122212121121122211221111222221211221111121222221222111111111111111111", "positions_angstrom": [[5.059, 8.025, 11.486], [4.009, 0.845, 5.972], [9.149, 7.822, 17.265], [4.506, 9.771, 6.087], [3.148, 3.468, 6.44], [2.521, 4.906, 7.036], [3.326, 5.06, 10.002], [9.22, 2.942, 9.46], [4.494, 10.114, 12.949], [9.579, 1.594, 12.636], [6.58, 1.249, 12.38], [6.52, 7.904, 18.104], [0.292, 4.051, 12.78], [7.334, 9.059, 15.725], [3.046, 2.191, 11.497], [4.399, 2.02, 8.332], [7.486, 9.611, 6.279], [4.843, 1.199, 9.652], [4.133, 2.253, 12.734], [3.024, 3.642, 10.733], [8.739, 5.655, 13.214], [7.993, 0.663, 6.137], [10.472, 0.589, 6.522], [8.596, 8.468, 5.864], [3.937, 8.604, 12.531], [7.059, 6.352, 11.319], [9.773, 7.464, 6.42], [3.448, 8.718, 5.376], [9.188, 4.302, 8.55], [10.357, 5.481, 13.422], [3.411, 1.947, 7.035], [7.168, 5.469, 12.729], [0.634, 7.739, 5.531], [5.176, 1.088, 13.292], [2.069, 1.305, 7.693], [2.497, 8.555, 11.746], [0.718, 6.667, 12.656], [7.555, 7.883, 16.783], [0.14, 2.58, 12.019], [8.074, 2.824, 10.55], [2.666, 6.396, 6.328], [0.243, 10.16, 8.917], [8.646, 9.01, 10.086], [4.779, 5.503, 10.565], [1.643, 1.944, 12.212], [9.349, 5.873, 6.347], [5.673, 10.284, 9.695], [1.485, 7.339, 11.371], [0.433, 7.94, 10.38], [8.902, 1.745, 8.416], [3.467, 0.988, 10.511], [9.834, 4.478, 7.061], [2.298, 6.106, 10.683], [6.801, 2.606, 11.457], [0.052, 2.865, 10.381], [1.863, 9.152, 7.216], [10.144, 7.732, 7.997], [6.03, 9.548, 5.506], [9.42, 3.087, 6.256], [0.948, 4.583, 7.21], [9.185, 1.55, 6.815], [3.348, 5.159, 8.393], [5.696, 6.844, 10.586], [7.209, 9.273, 7.842], [2.166, 7.961, 6.102], [6.796, 3.886, 12.42], [9.997, 8.736, 9.315], [5.617, 2.425, 10.382], [1.078, 0.036, 7.578], [4.611, 9.432, 7.685], [5.838, 8.989, 8.639], [5.655, 7.423, 9.028], [0.526, 2.282, 18.707], [3.033, 0.569, 20.327], [1.542, 3.92, 24.325], [3.454, 0.392, 16.978], [0.754, 9.087, 18.92], [3.981, 0.411, 24.375], [10.076, 0.36, 18.8], [8.53, 1.773, 19.179], [1.577, 2.173, 22.368], [10.116, 0.515, 16.89], [1.541, 0.42, 24.321], [6.794, 7.414, 24.326], [0.52, 0.505, 20.716], [5.419, 3.914, 22.852], [0.17, 3.917, 22.849], [8.087, 5.663, 23.949], [5.625, 3.872, 20.798], [6.882, 2.21, 20.246], [6.2, -0.076, 18.271], [1.648, 5.6, 20.194], [5.592, 7.371, 20.603], [3.984, 3.913, 24.376], [5.418, 0.412, 22.853], [9.231, 0.416, 24.377], [3.122, 2.455, 18.643], [1.579, 9.165, 22.367], [5.69, 2.5, 18.602], [9.234, 3.915, 24.375], [0.579, 5.483, 18.211], [8.049, 3.905, 20.426], [9.55, 2.168, 22.559], [2.887, 3.973, 20.712], [7.432, 6.378, 16.16], [8.085, 9.163, 23.951], [9.555, 9.168, 22.562], [4.302, 2.163, 22.562], [6.667, 9.15, 19.909], [0.3, 5.595, 14.989], [6.829, 5.666, 22.366], [9.553, 5.665, 22.556], [0.35, 7.176, 20.716], [4.315, 3.927, 19.292], [2.862, 7.273, 20.274], [9.481, 3.695, 19.027], [8.084, 2.165, 23.952], [4.303, 9.162, 22.559], [6.83, 9.159, 22.368], [6.793, 3.917, 24.322], [1.543, 7.414, 24.319], [4.361, 0.656, 18.647], [1.58, 5.662, 22.363], [9.545, 7.702, 19.293], [8.697, 5.755, 18.912], [4.304, 5.663, 22.559], [0.168, 0.418, 22.852], [8.597, 9.574, 19.357], [5.875, 0.445, 20.72], [5.674, 5.434, 18.708], [2.172, 9.216, 20.319], [1.805, 2.214, 20.29], [9.235, 7.413, 24.372], [8.026, 7.526, 20.552], [0.17, 7.414, 22.847], [5.422, 7.412, 22.852], [2.834, 5.662, 23.948], [2.833, 2.164, 23.95], [3.983, 7.412, 24.376], [7.085, 5.751, 20.235], [2.835, 9.161, 23.95], [6.827, 2.163, 22.369], [6.79, 0.414, 24.322], [4.381, 7.16, 18.824], [7.669, 1.07, 16.494], [5.541, 1.293, 14.803], [4.042, 9.147, 19.181], [4.746, 9.186, 15.714], [0.334, 3.975, 20.653], [1.724, 1.998, 16.32], [3.251, 4.386, 15.741], [3.105, 5.429, 18.628], [3.688, 7.262, 16.946], [8.799, 3.708, 17.094], [5.936, 4.418, 16.138], [3.61, 5.161, 13.372], [2.21, 5.842, 16.701], [9.366, 5.666, 16.671], [3.752, 7.697, 13.808], [8.542, 9.814, 12.374], [6.058, 5.814, 13.795]]}, "run_times": ["melt and quench of 2 cells with the learned potential PET-MAD, 64 runs (161 atoms): 1,954 to 5,116 s each on 4 vCPUs (AMD EPYC, Intel Xeon).", "r²SCAN relaxation, 128 runs (161 atoms): 110 to 1,022 s each on 16 vCPUs (AMD EPYC, Intel Xeon).", "HSE06 single point, 4 runs (161 atoms): 421 to 685 s each on 16 vCPUs (AMD EPYC, Intel Xeon)."]}